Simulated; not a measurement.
{"material": "amorphous Al₆₇Hf₁₇La₁₆ oxide", "nominal_atomic_percent": {"Al": 25.92, "Hf": 6.58, "La": 6.19, "O": 61.32}, "how_its_cells_were_made": "The learned potential PET-MAD-S 1.6 cooled 6 melts of about 100 atoms (starting temperature 2800 to 3600 K) at 62 to 79 K/ps, with its pressure corrected to DFT's, to 45% of their starting temperature, and then to 300 K in a few ps. VASP, in r²SCAN+rVV10 without spin, then relaxed each glass's atoms and volume at 0 K. Springs kept the hot anions from pairing. So fast a quench leaves more disorder than a real glass has, and the composition may really crystallise or unmix.", "cell": "Number 1 of 6. One cell's values scatter about the glass's.", "atoms_in_the_cell": {"Al": 26, "Hf": 7, "La": 6, "O": 62}, "structure": {"method": "A learned potential's quench, last relaxed in r²SCAN+rVV10 by our DFT code.", "cubic_cell_side_angstrom": 10.745, "positions_angstrom": {"Al": [[7.24, 1.48, 4.32], [4.13, 6.52, 3.42], [6.52, 7.71, 1.3], [5.31, 10.2, 5.12], [5.5, 8.45, 7.44], [9.14, 6.98, 10.02], [10.24, 5.56, 1.86], [3.24, 1.83, 7.67], [5.56, 0.26, 1.99], [10.54, 9.2, 5.16], [1.41, 1.31, 4.88], [9.9, 6.11, 4.47], [10.63, 1.66, 1.94], [1.75, 6.57, 5.23], [8.11, 3.7, 2.68], [1.28, 3.91, 3.17], [3.06, 6.53, 8.19], [10.43, 8.98, 8.07], [4.51, 9.67, 10.66], [7.97, 9.73, 3.31], [6.7, 7.59, 4.47], [2.8, 9.53, 7.27], [3.1, 1.85, 1.77], [5.9, 0.33, 8.16], [5.19, 5.85, 6.25], [3.48, 6.88, 0.4]], "Hf": [[5.66, 2.9, 0.47], [9.42, 0.85, 7.23], [6.28, 5.96, 9.36], [2.76, 9.66, 3.7], [10.36, 8.8, 1.95], [8.39, 6.44, 6.98], [1.96, 3.95, 10.42]], "La": [[8.03, 10.16, 10.47], [4.39, 2.96, 4.37], [8.9, 3.58, 10.17], [7.02, 2.98, 7.07], [1.48, 10.37, 10.42], [0.61, 3.82, 7.11]], "O": [[5.25, 6.71, 0.19], [5.7, 1.19, 5.08], [9.43, 5.67, 0.39], [6.96, 4.07, 1.39], [0.26, 4.1, 9.45], [10.48, 7.0, 2.81], [9.7, 5.24, 6.13], [5.9, 9.99, 6.8], [5.52, 9.76, 9.24], [0.45, 2.32, 3.57], [3.59, 9.86, 5.69], [2.7, 2.21, 5.96], [10.16, 8.35, 0.01], [1.39, 1.87, 0.89], [1.36, 8.79, 7.91], [10.11, 10.5, 8.98], [6.33, 3.88, 9.51], [2.91, 7.54, 4.29], [4.71, 10.05, 3.35], [7.58, 0.76, 8.44], [8.29, 7.01, 4.94], [5.85, 7.1, 2.98], [4.95, 1.93, 2.29], [8.25, 5.51, 8.87], [4.65, 5.71, 7.95], [6.86, 9.32, 4.54], [2.82, 0.23, 8.29], [7.5, 7.47, 10.52], [9.56, 7.52, 8.35], [4.43, 5.33, 4.75], [6.47, 1.11, 0.34], [3.74, 0.29, 0.78], [2.66, 5.89, 9.85], [5.02, 1.81, 7.83], [5.82, 9.37, 1.08], [3.68, 3.1, 0.37], [7.26, 0.5, 2.84], [1.19, 10.23, 4.95], [9.66, 9.59, 6.59], [9.26, 4.92, 3.21], [8.28, 1.25, 5.67], [3.28, 6.25, 1.96], [9.23, 2.69, 1.68], [6.77, 7.43, 8.01], [2.61, 0.94, 3.42], [3.18, 8.54, 10.62], [8.06, 8.59, 2.0], [3.8, 8.13, 7.83], [1.02, 5.13, 4.42], [0.23, 7.5, 5.27], [2.12, 5.96, 6.84], [10.1, 0.09, 1.25], [1.53, 9.29, 2.1], [9.18, 2.78, 7.9], [7.17, 3.18, 4.05], [9.64, 9.65, 3.75], [0.28, 1.57, 6.31], [6.78, 5.16, 6.5], [0.86, 4.51, 1.54], [2.87, 3.39, 2.83], [2.45, 3.07, 8.64], [5.52, 7.51, 5.79]]}}, "density": {"method": "The volume that VASP's r²SCAN+rVV10 gave after the learned potential's quench.", "known_error": "It was 4% from the measured density (root mean square) in 45 oxide glasses and dense films.", "g_per_cm3": 5.05}, "thermal_conductivity": {"method": "Calculated by the harmonic theory of Allen and Feldman, in r²SCAN+rVV10 without spin, by our plane-wave PAW DFT code. That relaxed the cell's atoms again at its volume, to 0.003 eV/Å, and found its force constants by perturbation theory, at 500 eV and Γ. They were interpolated to 4×4×4 wavevectors, with the long-ranged forces of the Born charges. A mode's diffusivity sums its couplings to the others by the heat flux, and we gave that sum's delta function a Gaussian's standard deviation of 1.3 meV, which is four spacings of the lower half of the modes. The modes have Bose–Einstein statistics, and the structure is frozen at every temperature. Anharmonicity, the long free paths of sound waves, any electrons' heat and a film's interfaces are left out.", "known_error": "It usually reads low, and it failed its check on films. For about 55 bulk oxide glasses at room temperature, it gave a median 0.8 of the measured value, and 0.65 to 1.1 for eight in ten. About a quarter of those were measured as diffusivities, which we multiplied by our own heat capacities. For 19 oxide and nitride films the median was 0.8 too, but that range was 0.5 to 1.6, and it predicted the changes between one laboratory's films no better than assuming none. In–Zn and In–Ga–Zn oxides read 0.45 to 0.75, and no oxide of Hf or Zr could be checked. Other temperatures are nearly unchecked, and the cold values can be much lower still, as Si₃N₄'s was at 100 K.", "at_300_k_w_per_m_k": 0.924, "along_x_y_and_z_at_300_k_w_per_m_k": [0.949, 0.826, 0.997], "by_temperature_w_per_m_k": {"100 K": 0.39, "150 K": 0.584, "200 K": 0.732, "250 K": 0.843, "300 K": 0.924, "400 K": 1.03, "500 K": 1.09, "600 K": 1.13}}, "dielectric_response": {"method": "Perturbation theory in r²SCAN+rVV10 by our DFT code, on a shifted 2×2×2 mesh, with the ions' part from the harmonic modes at Γ. One soft mode can dominate that part in a cell.", "known_error": "These weren't themselves checked against measurements. In 356 oxide cells both constants were a median 2% above those of a method in VASP, whose static constant erred by about 25% against measured oxides. That one was 1.6 to 1.8 times too high for five of nine films with much La or Zr, and only 0.4 to 0.6 of the four highest measured constants, those of Nb₂O₅, SrTa₂O₆, LaLuO₃ and a bismuth borate.", "electronic_dielectric_constant": 3.34, "static_dielectric_constant": 13.1, "mean_born_charges_e": {"Al": 2.81, "Hf": 4.67, "La": 3.99, "O": -2.09}}, "run_times": ["r²SCAN+rVV10 relaxation, perturbation theory with a field and Allen–Feldman sums in our DFT code (101 atoms): 451 s on 16 vCPUs (AMD EPYC)."]}